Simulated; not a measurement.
{"material": "amorphous Al₀.₈Ta₀.₂O₁.₇ on Ga₂AsP", "family": "amorphous insulators on silicon, germanium and other cubic channels", "design": {"channel": "Ga2AsP", "host": "Al", "guest": "Ta", "share": 0.2, "nitrogen": 0}, "what": "one periodic stack of amorphous Al₀.₈Ta₀.₂O₁.₇ and Ga₂AsP(001), with two interfaces", "formula": "Al40Ga48Ta10As20O97P20", "method": "A stack is periodic, with two abrupt interfaces on Ga₂AsP(001), and has no native oxide, interlayer, hydrogen or fixed charge. Both of the channel's faces end in Ga. The insulator has just enough extra anions to take the electrons of the faces' cut bonds. The channel is an unstrained, ordered cell of eight atoms, and not a random alloy. The insulator was melted and quenched between the faces by the learned potential PET-MAD, with every mass set to 25 u, under restraints that keep the channel whole, its back bonds free of anions, the anions apart and the film unpolarised. Then r²SCAN relaxed it for up to about eight steps at one k-point, with the channel's inner planes held, and lined up the two sides by the potentials at their atoms. The insulator's edges are medians over 6 cells of the glass alone, which PET-MAD quenched and r²SCAN relaxed. They are from PBE0 with 1/ε∞ of exact exchange, in one snapshot of PET-MAD's zero-point and 300 K vibrations. The channel's edges are HSE06's at r²SCAN's lattice, with the valence edge raised as spin–orbit coupling raises r²SCAN's. The code is our DFT code, but for the channel's lattice and spin–orbit shift and the glass's ε∞, which are VASP's.", "check_against_measurements": {"summary": "This method failed its check, against internal photoemission from one group on 12 channels and photoemission from seven groups on silicon. Between channels, a change in the insulator's conduction edge over the channel's valence edge was 0.68 eV off (root mean square), where 0.5 was allowed and predicting no change gives 0.70. A change of insulator was 0.69 eV off for electrons, against 0.64, and 0.87 for holes, against 0.92. Without silica, both were about twice as far off as predicting no change. Against internal photoemission, the conduction edges of insulators other than silica lay 0.5 eV too low on silicon, on average, and 0.5 eV too high on germanium. Barriers for holes were 0.7 eV too high on average, and Al₂O₃'s and HfO₂'s on silicon 0.9 to 2.3 eV too high. Nine of the alloy channels weren't compared, SiGe among them. The channel's gap, which the barrier for electrons subtracts, is unchecked, as are the density, the permittivity and the bonds.", "properties": {}}, "caveats": ["The potential feels no long-range field, and it sets where the ions near the interface end up, and so the interface's dipole. Melting eight pairs again in r²SCAN moved their mean barriers by up to 0.7 eV, and the standard errors leave that out.", "A stack has a gap if r²SCAN gives it over 0.3 eV at its one k-point. The others are averaged in, and the mean is unsound if they are the majority.", "By our own rule, a cell is partly crystallised if its cations' strongest Bragg peak is over half a perfect crystal's. Glassy ones have 0.15 to 0.4 of it, and some lie between.", "The hybrid's gaps of these glasses can miss those of real films by about 2 eV either way. Silica's is 9.9 eV against a measured 8.9 (Afanas'ev and Stesmans, 2000)."], "this_stack": {"electron_barrier_ev": 1.619, "hole_barrier_ev": 3.667, "r2scan_gap_at_one_k_point_ev": 1.904}, "mean_of_all_stacks": {"electron_barrier_ev": 1.848, "hole_barrier_ev": 3.433, "percent_with_a_gap": 100.0}, "partly_crystallised": false, "strongest_bragg_peak_of_the_cations": 0.21, "mean_atom_of_the_channel_faces": {"bonds_to_insulator_anions": 2.062, "bonds_to_insulator_cations": 0.312, "bonds_along_the_face": 0.0, "share_with_under_four_bonds": 0.0}, "largest_force_left_ev_angstrom": 0.116, "quench_ps": 13.8, "structure_from_learned_potential": {"lattice_angstrom": [[11.115, 0.0, 0.0], [0.0, 11.115, 0.0], [0.0, 0.0, 31.857]], "sites_fractional": [["Ga", 0.0485, 0.026, 0.4395], ["Ga", 0.2354, 0.2636, 0.4416], ["Ga", 0.9744, 0.4909, 0.4447], ["Ga", 0.2694, 0.7827, 0.4355], ["Ga", 0.4885, 0.0003, 0.427], ["Ga", 0.7633, 0.2798, 0.4348], ["Ga", 0.5447, 0.5178, 0.4276], ["Ga", 0.703, 0.7768, 0.4525], ["P", 0.115, 0.3811, 0.3972], ["As", 0.3725, 0.1495, 0.3928], ["P", 0.1353, 0.8867, 0.3919], ["As", 0.3793, 0.6275, 0.3956], ["P", 0.6388, 0.3765, 0.3852], ["As", 0.8872, 0.1294, 0.3986], ["P", 0.6294, 0.8808, 0.3926], ["As", 0.8776, 0.6462, 0.3991], ["Ga", 0.0068, 0.2523, 0.35], ["Ga", 0.2521, 0.0109, 0.3485], ["Ga", 0.0074, 0.7498, 0.3513], ["Ga", 0.245, 0.5008, 0.3515], ["Ga", 0.5087, 0.2548, 0.3468], ["Ga", 0.7551, 0.0049, 0.3508], ["Ga", 0.5069, 0.7504, 0.3492], ["Ga", 0.766, 0.5162, 0.3498], ["P", 0.125, 0.125, 0.3053], ["As", 0.375, 0.375, 0.3053], ["P", 0.125, 0.625, 0.3053], ["As", 0.375, 0.875, 0.3053], ["P", 0.625, 0.125, 0.3053], ["As", 0.875, 0.375, 0.3053], ["P", 0.625, 0.625, 0.3053], ["As", 0.875, 0.875, 0.3053], ["Ga", 0.0044, 0.0, 0.2617], ["Ga", 0.2456, 0.25, 0.2617], ["Ga", 0.0044, 0.5, 0.2617], ["Ga", 0.2456, 0.75, 0.2617], ["Ga", 0.5044, 0.0, 0.2617], ["Ga", 0.7456, 0.25, 0.2617], ["Ga", 0.5044, 0.5, 0.2617], ["Ga", 0.7456, 0.75, 0.2617], ["P", 0.125, 0.375, 0.2181], ["As", 0.375, 0.125, 0.2181], ["P", 0.125, 0.875, 0.2181], ["As", 0.375, 0.625, 0.2181], ["P", 0.625, 0.375, 0.2181], ["As", 0.875, 0.125, 0.2181], ["P", 0.625, 0.875, 0.2181], ["As", 0.875, 0.625, 0.2181], ["Ga", 0.0044, 0.25, 0.1745], ["Ga", 0.2456, 0.0, 0.1745], ["Ga", 0.0044, 0.75, 0.1745], ["Ga", 0.2456, 0.5, 0.1745], ["Ga", 0.5044, 0.25, 0.1745], ["Ga", 0.7456, 0.0, 0.1745], ["Ga", 0.5044, 0.75, 0.1745], ["Ga", 0.7456, 0.5, 0.1745], ["P", 0.125, 0.125, 0.1308], ["As", 0.375, 0.375, 0.1308], ["P", 0.125, 0.625, 0.1308], ["As", 0.375, 0.875, 0.1308], ["P", 0.625, 0.125, 0.1308], ["As", 0.875, 0.375, 0.1308], ["P", 0.625, 0.625, 0.1308], ["As", 0.875, 0.875, 0.1308], ["Ga", 0.0056, 0.001, 0.0873], ["Ga", 0.2431, 0.2537, 0.0841], ["Ga", 0.9979, 0.5092, 0.0893], ["Ga", 0.2435, 0.7561, 0.0874], ["Ga", 0.4981, 0.0077, 0.0836], ["Ga", 0.7313, 0.2601, 0.0899], ["Ga", 0.5002, 0.5064, 0.0847], ["Ga", 0.7449, 0.7496, 0.0855], ["P", 0.1157, 0.3914, 0.0459], ["As", 0.3623, 0.1287, 0.0346], ["P", 0.1314, 0.8832, 0.0423], ["As", 0.372, 0.6407, 0.0417], ["P", 0.6237, 0.3791, 0.0403], ["As", 0.8634, 0.1326, 0.0528], ["P", 0.6322, 0.8833, 0.0407], ["As", 0.8828, 0.6315, 0.0412], ["Ga", 0.9777, 0.2699, 0.0117], ["Ga", 0.2494, 0.9821, 0.9872], ["Ga", 0.0204, 0.759, 0.9972], ["Ga", 0.2128, 0.5342, 0.0019], ["Ga", 0.515, 0.2405, 0.9958], ["Ga", 0.7497, 0.0277, 0.0009], ["Ga", 0.483, 0.7925, 0.0006], ["Ga", 0.7828, 0.4733, 0.0011], ["O", 0.9871, 0.5919, 0.5844], ["Al", 0.1615, 0.0516, 0.5189], ["Al", 0.1685, 0.6795, 0.9092], ["O", 0.8353, 0.843, 0.8114], ["Al", 0.0767, 0.2765, 0.5843], ["O", 0.3876, 0.4894, 0.5387], ["O", 0.3128, 0.4286, 0.9763], ["O", 0.5666, 0.2156, 0.7926], ["Ta", 0.5092, 0.6498, 0.8235], ["O", 0.597, 0.8216, 0.4956], ["O", 0.0082, 0.7903, 0.7449], ["O", 0.5181, 0.501, 0.7742], ["O", 0.4559, 0.7784, 0.8631], ["O", 0.9934, 0.4121, 0.7247], ["Al", 0.3131, 0.0695, 0.7218], ["Ta", 0.3375, 0.3273, 0.6622], ["O", 0.3597, 0.4041, 0.8898], ["O", 0.1363, 0.4146, 0.5665], ["Al", 0.7647, 0.635, 0.5643], ["O", 0.0572, 0.4796, 0.497], ["O", 0.031, 0.9762, 0.4959], ["O", 0.768, 0.7024, 0.7574], ["Al", 0.444, 0.3709, 0.508], ["O", 0.9515, 0.9559, 0.8818], ["O", 0.8554, 0.9458, 0.696], ["O", 0.6264, 0.5616, 0.6899], ["O", 0.992, 0.2098, 0.9087], ["O", 0.3451, 0.1803, 0.7601], ["Al", 0.8954, 0.337, 0.9159], ["O", 0.0157, 0.7078, 0.8922], ["Al", 0.3488, 0.6239, 0.6472], ["O", 0.2225, 0.7041, 0.6255], ["O", 0.7689, 0.5977, 0.618], ["O", 0.1229, 0.6496, 0.9681], ["O", 0.8331, 0.2002, 0.6511], ["O", 0.7539, 0.2741, 0.8999], ["O", 0.8801, 0.3566, 0.9735], ["Al", 0.93, 0.6211, 0.6374], ["Al", 0.9272, 0.8071, 0.6945], ["Al", 0.1467, 0.5592, 0.6021], ["O", 0.6385, 0.9761, 0.7823], ["O", 0.0339, 0.1217, 0.6952], ["Al", 0.7941, 0.2795, 0.6076], ["O", 0.2491, 0.8197, 0.8909], ["Al", 0.4909, 0.5271, 0.7191], ["O", 0.1227, 0.2722, 0.6389], ["O", 0.1958, 0.7257, 0.4805], ["Al", 0.9161, 0.8191, 0.9082], ["O", 0.2045, 0.6184, 0.552], ["O", 0.9917, 0.7744, 0.6445], ["O", 0.3175, 0.3711, 0.8053], ["O", 0.6654, 0.6145, 0.4537], ["O", 0.0336, 0.1327, 0.9878], ["Al", 0.6299, 0.5353, 0.6345], ["O", 0.869, 0.6516, 0.6895], ["Al", 0.2143, 0.7716, 0.5322], ["Al", 0.9114, 0.7204, 0.7838], ["O", 0.5145, 0.257, 0.5367], ["O", 0.7907, 0.0095, 0.5298], ["O", 0.9197, 0.4682, 0.8914], ["O", 0.1796, 0.0034, 0.7385], ["O", 0.1681, 0.1283, 0.4669], ["O", 0.6219, 0.5943, 0.5425], ["Al", 0.6687, 0.1543, 0.9289], ["Al", 0.0481, 0.1092, 0.7516], ["O", 0.3881, 0.6258, 0.6988], ["O", 0.7666, 0.4383, 0.7416], ["Al", 0.2794, 0.4725, 0.8485], ["Al", 0.0863, 0.3937, 0.6822], ["O", 0.5318, 0.5092, 0.9249], ["O", 0.3211, 0.6421, 0.9268], ["O", 0.617, 0.1106, 0.9813], ["O", 0.9565, 0.8679, 0.9591], ["Al", 0.5168, 0.3693, 0.8981], ["O", 0.8519, 0.8116, 0.4782], ["O", 0.149, 0.9733, 0.6332], ["O", 0.6143, 0.115, 0.8777], ["O", 0.3947, 0.9865, 0.8235], ["O", 0.8105, 0.0645, 0.9467], ["O", 0.6388, 0.6064, 0.8581], ["O", 0.1566, 0.5442, 0.8721], ["Ta", 0.6571, 0.6485, 0.9174], ["Al", 0.9976, 0.5691, 0.8626], ["Al", 0.4854, 0.3592, 0.7998], ["O", 0.0749, 0.8343, 0.5598], ["Ta", 0.9041, 0.8817, 0.5269], ["O", 0.3707, 0.8764, 0.9668], ["O", 0.2955, 0.3616, 0.4853], ["Al", 0.97, 0.474, 0.5467], ["O", 0.1221, 0.1513, 0.558], ["Ta", 0.4592, 0.8981, 0.5149], ["O", 0.2205, 0.3587, 0.7119], ["Ta", 0.6477, 0.1085, 0.5242], ["O", 0.8679, 0.1769, 0.7415], ["O", 0.29, 0.1508, 0.6753], ["O", 0.2144, 0.8187, 0.8031], ["O", 0.5547, 0.7579, 0.7834], ["O", 0.5305, 0.0514, 0.4811], ["Al", 0.8747, 0.1005, 0.6897], ["O", 0.4316, 0.2666, 0.619], ["O", 0.9608, 0.6004, 0.8111], ["O", 0.8266, 0.5275, 0.5295], ["O", 0.4884, 0.6027, 0.6148], ["O", 0.5695, 0.3637, 0.8474], ["Al", 0.1433, 0.1112, 0.6555], ["O", 0.1632, 0.0104, 0.9393], ["Al", 0.6967, 0.8309, 0.7816], ["O", 0.5378, 0.7464, 0.9445], ["O", 0.3541, 0.5944, 0.8267], ["O", 0.9227, 0.3328, 0.5781], ["Al", 0.1149, 0.8314, 0.616], ["O", 0.3991, 0.7522, 0.5431], ["Ta", 0.7033, 0.2193, 0.842], ["O", 0.7126, 0.2055, 0.4831], ["O", 0.6898, 0.1875, 0.5788], ["Al", 0.1193, 0.8861, 0.7696], ["O", 0.7445, 0.5679, 0.9563], ["Al", 0.47, 0.6144, 0.5577], ["O", 0.0553, 0.5162, 0.6501], ["O", 0.8232, 0.4168, 0.4609], ["Al", 0.2174, 0.4824, 0.5214], ["O", 0.088, 0.2455, 0.7756], ["O", 0.2746, 0.9382, 0.5264], ["Al", 0.7589, 0.5834, 0.7201], ["Al", 0.3893, 0.7847, 0.9182], ["O", 0.0161, 0.9984, 0.7909], ["O", 0.6584, 0.385, 0.614], ["Al", 0.3742, 0.5, 0.9347], ["O", 0.7685, 0.7681, 0.9051], ["Al", 0.314, 0.8554, 0.8414], ["O", 0.5638, 0.4282, 0.4787], ["O", 0.4575, 0.3822, 0.6964], ["Ta", 0.0007, 0.0625, 0.9357], ["Ta", 0.8853, 0.3361, 0.761], ["Al", 0.9048, 0.9786, 0.8295], ["O", 0.4445, 0.9916, 0.7312], ["O", 0.8247, 0.3314, 0.8165], ["Al", 0.7059, 0.5057, 0.493], ["O", 0.5347, 0.9961, 0.5553], ["O", 0.5376, 0.2665, 0.9382], ["O", 0.8213, 0.7794, 0.5627], ["O", 0.391, 0.8865, 0.4548], ["Ta", 0.4917, 0.054, 0.7829], ["Al", 0.5588, 0.2778, 0.5893], ["O", 0.8088, 0.0997, 0.8278], ["O", 0.2838, 0.4744, 0.6351], ["Al", 0.2346, 0.2958, 0.7646]]}, "structure_after_r2scan": {"lattice_angstrom": [[11.115, 0.0, 0.0], [0.0, 11.115, 0.0], [0.0, 0.0, 31.857]], "sites_fractional": [["Ga", 0.0388, 0.0157, 0.4393], ["Ga", 0.226, 0.2507, 0.4412], ["Ga", 0.9667, 0.4799, 0.4445], ["Ga", 0.2593, 0.772, 0.4353], ["Ga", 0.4785, 0.9913, 0.4267], ["Ga", 0.7551, 0.2693, 0.4346], ["Ga", 0.5359, 0.5076, 0.4271], ["Ga", 0.6927, 0.7642, 0.4513], ["P", 0.1095, 0.3748, 0.3971], ["As", 0.3675, 0.1443, 0.3927], ["P", 0.129, 0.8801, 0.3914], ["As", 0.3746, 0.6219, 0.3953], ["P", 0.6344, 0.3707, 0.3847], ["As", 0.8827, 0.1238, 0.3984], ["P", 0.6233, 0.8762, 0.3926], ["As", 0.8734, 0.639, 0.3993], ["Ga", 0.0032, 0.248, 0.3498], ["Ga", 0.2474, 0.0062, 0.3487], ["Ga", 0.0025, 0.745, 0.3511], ["Ga", 0.2408, 0.4964, 0.3514], ["Ga", 0.5042, 0.2504, 0.3466], ["Ga", 0.7508, 0.0016, 0.3507], ["Ga", 0.5033, 0.7462, 0.3491], ["Ga", 0.7612, 0.5121, 0.3498], ["P", 0.125, 0.125, 0.3053], ["As", 0.375, 0.375, 0.3053], ["P", 0.125, 0.625, 0.3053], ["As", 0.375, 0.875, 0.3053], ["P", 0.625, 0.125, 0.3053], ["As", 0.875, 0.375, 0.3053], ["P", 0.625, 0.625, 0.3053], ["As", 0.875, 0.875, 0.3053], ["Ga", 0.0044, 0.0, 0.2617], ["Ga", 0.2456, 0.25, 0.2617], ["Ga", 0.0044, 0.5, 0.2617], ["Ga", 0.2456, 0.75, 0.2617], ["Ga", 0.5044, 0.0, 0.2617], ["Ga", 0.7456, 0.25, 0.2617], ["Ga", 0.5044, 0.5, 0.2617], ["Ga", 0.7456, 0.75, 0.2617], ["P", 0.125, 0.375, 0.2181], ["As", 0.375, 0.125, 0.2181], ["P", 0.125, 0.875, 0.2181], ["As", 0.375, 0.625, 0.2181], ["P", 0.625, 0.375, 0.2181], ["As", 0.875, 0.125, 0.2181], ["P", 0.625, 0.875, 0.2181], ["As", 0.875, 0.625, 0.2181], ["Ga", 0.0044, 0.25, 0.1745], ["Ga", 0.2456, 0.0, 0.1745], ["Ga", 0.0044, 0.75, 0.1745], ["Ga", 0.2456, 0.5, 0.1745], ["Ga", 0.5044, 0.25, 0.1745], ["Ga", 0.7456, 0.0, 0.1745], ["Ga", 0.5044, 0.75, 0.1745], ["Ga", 0.7456, 0.5, 0.1745], ["P", 0.125, 0.125, 0.1308], ["As", 0.375, 0.375, 0.1308], ["P", 0.125, 0.625, 0.1308], ["As", 0.375, 0.875, 0.1308], ["P", 0.625, 0.125, 0.1308], ["As", 0.875, 0.375, 0.1308], ["P", 0.625, 0.625, 0.1308], ["As", 0.875, 0.875, 0.1308], ["Ga", 0.0082, 0.998, 0.0874], ["Ga", 0.2449, 0.2491, 0.0844], ["Ga", 0.9999, 0.5061, 0.0891], ["Ga", 0.2457, 0.7529, 0.0874], ["Ga", 0.4998, 0.0044, 0.0836], ["Ga", 0.7337, 0.2566, 0.0898], ["Ga", 0.5029, 0.503, 0.0849], ["Ga", 0.7464, 0.7453, 0.0856], ["P", 0.1143, 0.3823, 0.0461], ["As", 0.3612, 0.1199, 0.0343], ["P", 0.1303, 0.8758, 0.0419], ["As", 0.3724, 0.6337, 0.0418], ["P", 0.6234, 0.372, 0.0399], ["As", 0.8629, 0.1249, 0.0529], ["P", 0.6308, 0.875, 0.0407], ["As", 0.8806, 0.6231, 0.0403], ["Ga", 0.9772, 0.2591, 0.0108], ["Ga", 0.2479, 0.9704, 0.9866], ["Ga", 0.021, 0.7463, 0.9976], ["Ga", 0.2154, 0.5227, 0.0031], ["Ga", 0.5146, 0.2306, 0.9962], ["Ga", 0.7497, 0.0165, 0.0016], ["Ga", 0.4821, 0.7823, 0.9997], ["Ga", 0.7836, 0.4606, 0.0005], ["O", 0.9739, 0.5713, 0.5848], ["Al", 0.1495, 0.0361, 0.5184], ["Al", 0.1628, 0.6591, 0.9099], ["O", 0.8241, 0.8231, 0.8111], ["Al", 0.0612, 0.2574, 0.5845], ["O", 0.3753, 0.4735, 0.539], ["O", 0.3152, 0.4155, 0.9778], ["O", 0.5547, 0.1927, 0.7931], ["Ta", 0.5004, 0.6302, 0.8234], ["O", 0.5822, 0.8068, 0.4938], ["O", 0.9962, 0.7638, 0.7436], ["O", 0.5067, 0.4797, 0.7735], ["O", 0.4458, 0.7601, 0.8621], ["O", 0.9731, 0.3704, 0.7245], ["Al", 0.308, 0.0408, 0.7188], ["Ta", 0.3233, 0.3051, 0.6623], ["O", 0.3529, 0.3817, 0.8911], ["O", 0.1237, 0.395, 0.5672], ["Al", 0.7505, 0.6217, 0.5642], ["O", 0.0453, 0.4629, 0.4975], ["O", 0.0193, 0.9614, 0.4952], ["O", 0.7541, 0.6846, 0.757], ["Al", 0.4331, 0.3578, 0.5076], ["O", 0.9483, 0.9364, 0.8809], ["O", 0.8398, 0.9219, 0.696], ["O", 0.6059, 0.5491, 0.6885], ["O", 0.9867, 0.1921, 0.9064], ["O", 0.3401, 0.1545, 0.7567], ["Al", 0.8898, 0.3178, 0.9145], ["O", 0.01, 0.6867, 0.893], ["Al", 0.3321, 0.6021, 0.6477], ["O", 0.2059, 0.6825, 0.6264], ["O", 0.7536, 0.5799, 0.6176], ["O", 0.1219, 0.635, 0.9686], ["O", 0.8318, 0.1713, 0.6472], ["O", 0.7492, 0.2535, 0.8984], ["O", 0.8789, 0.3433, 0.9719], ["Al", 0.9148, 0.599, 0.6373], ["Al", 0.9123, 0.7846, 0.6941], ["Al", 0.1315, 0.5388, 0.6021], ["O", 0.6269, 0.9562, 0.7837], ["O", 0.0154, 0.0983, 0.7], ["Al", 0.7823, 0.2588, 0.607], ["O", 0.2401, 0.8002, 0.891], ["Al", 0.4745, 0.507, 0.719], ["O", 0.1025, 0.2492, 0.64], ["O", 0.187, 0.7089, 0.4799], ["Al", 0.9136, 0.802, 0.9085], ["O", 0.1909, 0.6003, 0.5522], ["O", 0.9764, 0.7513, 0.6443], ["O", 0.3116, 0.3446, 0.8056], ["O", 0.6563, 0.6021, 0.4534], ["O", 0.0338, 0.123, 0.9859], ["Al", 0.614, 0.5181, 0.6335], ["O", 0.8531, 0.6301, 0.6891], ["Al", 0.2032, 0.7535, 0.5319], ["Al", 0.8977, 0.6997, 0.7834], ["O", 0.5028, 0.2434, 0.5366], ["O", 0.7786, 0.9946, 0.5291], ["O", 0.9088, 0.4489, 0.8894], ["O", 0.1775, 0.9681, 0.7366], ["O", 0.1577, 0.1158, 0.4669], ["O", 0.6075, 0.5818, 0.5432], ["Al", 0.6658, 0.1378, 0.9295], ["Al", 0.0599, 0.0751, 0.7531], ["O", 0.3681, 0.6031, 0.6996], ["O", 0.7387, 0.4251, 0.7386], ["Al", 0.2708, 0.4454, 0.8495], ["Al", 0.0706, 0.369, 0.6826], ["O", 0.5274, 0.4935, 0.9225], ["O", 0.3165, 0.624, 0.9264], ["O", 0.6175, 0.1006, 0.9825], ["O", 0.9574, 0.8541, 0.9586], ["Al", 0.5114, 0.3513, 0.8977], ["O", 0.8399, 0.7964, 0.4788], ["O", 0.1254, 0.9527, 0.635], ["O", 0.61, 0.0912, 0.879], ["O", 0.38, 0.9663, 0.8223], ["O", 0.8094, 0.0503, 0.9471], ["O", 0.6343, 0.5945, 0.8564], ["O", 0.1489, 0.5213, 0.8726], ["Ta", 0.6529, 0.6333, 0.9167], ["Al", 0.991, 0.5504, 0.8624], ["Al", 0.4783, 0.3389, 0.8], ["O", 0.0644, 0.8157, 0.5598], ["Ta", 0.8921, 0.867, 0.5268], ["O", 0.3673, 0.8625, 0.9659], ["O", 0.2838, 0.3471, 0.4856], ["Al", 0.9555, 0.4564, 0.5462], ["O", 0.1083, 0.1331, 0.5582], ["Ta", 0.446, 0.8836, 0.5142], ["O", 0.2065, 0.3362, 0.7121], ["Ta", 0.6358, 0.0951, 0.5233], ["O", 0.8067, 0.1632, 0.7348], ["O", 0.2721, 0.1269, 0.6747], ["O", 0.2085, 0.7878, 0.8024], ["O", 0.5412, 0.7373, 0.7821], ["O", 0.518, 0.0398, 0.4811], ["Al", 0.8559, 0.0774, 0.6899], ["O", 0.4193, 0.2438, 0.6197], ["O", 0.9524, 0.5842, 0.8114], ["O", 0.8131, 0.5139, 0.5296], ["O", 0.4711, 0.5836, 0.615], ["O", 0.5627, 0.3427, 0.8471], ["Al", 0.1211, 0.0904, 0.6575], ["O", 0.1626, 0.9977, 0.9383], ["Al", 0.6838, 0.8113, 0.7823], ["O", 0.5332, 0.7309, 0.9436], ["O", 0.3497, 0.5658, 0.8289], ["O", 0.9082, 0.3155, 0.577], ["Al", 0.0984, 0.8106, 0.616], ["O", 0.3848, 0.7369, 0.5427], ["Ta", 0.6942, 0.1936, 0.8419], ["O", 0.7022, 0.192, 0.4824], ["O", 0.6759, 0.1704, 0.5787], ["Al", 0.113, 0.8512, 0.7681], ["O", 0.7384, 0.5534, 0.9559], ["Al", 0.4555, 0.5996, 0.5578], ["O", 0.0388, 0.4929, 0.6511], ["O", 0.8153, 0.4062, 0.4603], ["Al", 0.2049, 0.4644, 0.5219], ["O", 0.0933, 0.2078, 0.7771], ["O", 0.2617, 0.9223, 0.5258], ["Al", 0.7374, 0.5709, 0.7186], ["Al", 0.3824, 0.7678, 0.9181], ["O", 0.0122, 0.9665, 0.7901], ["O", 0.6451, 0.3657, 0.6151], ["Al", 0.3713, 0.4829, 0.9347], ["O", 0.7651, 0.753, 0.9054], ["Al", 0.3032, 0.834, 0.8411], ["O", 0.5531, 0.4156, 0.4781], ["O", 0.4433, 0.361, 0.6964], ["Ta", 0.9991, 0.0474, 0.9352], ["Ta", 0.8467, 0.3116, 0.7563], ["Al", 0.8989, 0.9562, 0.829], ["O", 0.4386, 0.9642, 0.7299], ["O", 0.8063, 0.3093, 0.8136], ["Al", 0.696, 0.492, 0.4921], ["O", 0.5231, 0.9812, 0.5542], ["O", 0.537, 0.2516, 0.9381], ["O", 0.81, 0.7651, 0.5631], ["O", 0.3784, 0.8797, 0.454], ["Ta", 0.4788, 0.0319, 0.7819], ["Al", 0.5454, 0.2601, 0.5894], ["O", 0.8045, 0.0786, 0.8268], ["O", 0.2687, 0.4515, 0.6356], ["Al", 0.2301, 0.2699, 0.7643]]}, "definitions": "The barrier for holes is the channel's valence edge less the insulator's, and that for electrons is the insulator's conduction edge less the channel's. By our own rule, the glass's valence edge passes over one filled level for every 20 anions, which in oxides usually puts it 0.2 to 0.7 eV under the highest, and with nitrogen can put it further. Its conduction edge passes over up to as many empty levels that are spread over fewer than ten atoms.", "run_times": ["r²SCAN and HSE06 on the channel's crystal in our DFT code (8 atoms): 49 s on 16 vCPUs (AMD EPYC).", "melt, quench and vibrations of the glass with PET-MAD, 6 runs (119 atoms): 1,177 to 2,408 s each on 4 vCPUs (AMD EPYC, Intel Xeon).", "r²SCAN relaxation of the glass in our DFT code, 6 runs (119 atoms): 113 to 443 s each on 16 vCPUs (AMD EPYC, Intel Xeon).", "levels of the glass in our DFT code, once with HSE06 and twice with dielectric-dependent PBE0, 6 runs (119 atoms): 193 to 352 s each on 16 vCPUs (AMD EPYC, Intel Xeon).", "melt and quench of the insulator on the channel with PET-MAD, 10 runs (235 atoms): 700 to 1,373 s each on 16 vCPUs (AMD EPYC, Intel Xeon).", "r²SCAN relaxation of the stack in our DFT code, 10 runs (235 atoms): 227 to 734 s each on 16 vCPUs (Intel Xeon)."]}